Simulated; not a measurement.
{"formula": "BaSrMgAsP", "space_group": "Cmc2_1", "property": "band gap under pressure", "method": {"name": "r²SCAN+rVV10, from cells of slightly less and more volume with the shape and atoms relaxed, at 0 K", "program": "dft", "known_error": "In our tests of r²SCAN on nine mostly stiff crystals without moments, the gap's dE/d ln V was on average 1.0 eV from the measured one and its dE/dP 7 meV per GPa, though a soft crystal's error per GPa can be many times that."}, "notes": ["The remaining notes are on the crystal's structure and ground state.", "The gap in r²SCAN+rVV10 is typically 20 to 30% too narrow, by our tests."], "caution": "Some of these results are doubtful; see the notes after them.", "values": {"gap_slope_with_pressure_meV_per_GPa": -20.2, "gap_slope_with_log_volume_eV": 0.8, "least_direct_gap_slope_with_log_volume_eV": null, "hydrostatic_bulk_modulus_GPa": 39.7}, "structure": {"cell": {"a": 4.392, "b": 16.249, "c": 8.208}, "sites": [["Ba", "4a", 0, 0.0529, 0], ["Sr", "4a", 0, 0.2043, 0.3456], ["Mg", "4a", 0, 0.4018, 0.1406], ["As", "4a", 0, 0.4423, 0.8102], ["P", "4a", 0, 0.1774, 0.708]], "relaxed_in": "r²SCAN+rVV10", "starting_structure": "a calculated one from the Open Quantum Materials Database"}, "ground_state": {"method": "r²SCAN+rVV10", "program": "dft", "energy_above_hull_meV_per_atom": 46, "band_gap_eV": 1.29, "magnetic_order": "none"}, "notes_on_the_results": {"notes": ["With 2% less and more volume (steps of 0.02 in ln V), and the shape and atoms relaxed, the pressure changes by +0.82 and −0.77 GPa, which is a bulk modulus of 39.7 GPa. Each 1% of volume changes a by 0.32%, b by 0.51% and c by 0.17%.", "The r²SCAN+rVV10 gap changes by −17 meV when squeezed and by +15 meV when stretched, so dE/d ln V is 0.80 eV and dE/dP is −20.2 meV per GPa.", "The least direct gap changes by −6 meV when squeezed and by −56 meV when stretched. Those make no single slope. The squeezed side alone gives a dE/d ln V of 0.30 eV and the stretched side −2.79, and neither counts as a result.", "A slope of under 1 eV in the volume is within the method's error, so even its sign is unsure."]}, "run_times": {"this_property": ["r²SCAN+rVV10 relaxation in a fixed cell, 6 runs (10 atoms, 144 k-points): from 19 s (1 step) to 59 s (4 steps) on 16 vCPUs (Intel Xeon), summing to 4.8 min.", "r²SCAN+rVV10 single point with band energies, 3 runs (10 atoms, bands at 26 k-points): from 38 s (40 k-points) to 40 s (45 k-points) on 4 vCPUs (Intel Xeon), summing to 2.0 min.", "Together these used 84 vCPU-minutes."]}}